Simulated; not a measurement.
{"formula": "CoAu3Al6", "space_group": "P3m1", "property": "plasma frequency and Fermi velocity", "method": {"name": "r²SCAN", "program": "The DFT code and BoltzTraP2 26.3.1", "known_error": "In our tests on 28 metals, its plasma frequencies missed the measured ones by 13% in the median and were mostly too high, most of all in the magnets Fe and FeSn, at 1.7 and 2.6 times the measured."}, "notes": ["BoltzTraP2 interpolated the bands from 362 irreducible k-points. The sums over the Fermi surface are at 300 K, without spin–orbit coupling. The plasma frequency is Drude's, unscreened. All electrons are taken to have one mean free path λ, which isn't calculated. Correlations that make electrons heavier are left out.", "The remaining notes are on the crystal's structure and ground state.", "r²SCAN puts the magnetic metals Cr, Fe and Co too low in energy beside many of their compounds, so one that has been made can seem unstable, most of all where that element is among its competing phases."], "structure": {"cell": {"a": 4.234, "c": 10.481}, "sites": [["Co", "1a", 0, 0, 0], ["Au", "1a", 0, 0, 0.4777], ["Au", "1b", "1/3", "2/3", 0.1561], ["Au", "1b", "1/3", "2/3", 0.6707], ["Al", "1a", 0, 0, 0.2356], ["Al", "1a", 0, 0, 0.7744], ["Al", "1b", "1/3", "2/3", 0.3968], ["Al", "1b", "1/3", "2/3", 0.9113], ["Al", "1c", "2/3", "1/3", 0.0317], ["Al", "1c", "2/3", "1/3", 0.578]], "relaxed_in": "r²SCAN", "starting_structure": "a guess, made by putting other elements into another crystal's structure, and relaxing or resizing it with learned potentials"}, "values": {"plasma_frequency_eV": 4.68, "rms_fermi_velocity_1e5_m_per_s": 8.79, "resistivity_times_mean_free_path_1e-16_ohm_m2": 20.2, "lowest_plasma_frequency_eV": 2.79, "highest_plasma_frequency_eV": 5.38, "resistivity_times_mean_free_path_along_best_axis_1e-16_ohm_m2": 15.3, "resistivity_times_mean_free_path_along_worst_axis_1e-16_ohm_m2": 55.1}, "ground_state": {"method": "r²SCAN", "program": "dft", "energy_above_hull_meV_per_atom": 72, "magnetic_order": "none"}, "notes_on_the_results": {"notes": ["The plasma frequency is 5.38 eV in the ab plane and 2.79 along c, with a root mean square of 4.68. On their own k-mesh, these sums have 0.18 states per eV and atom at the Fermi level.", "The resistivity times λ is 15.3 × 10⁻¹⁶ Ω m² in the ab plane and 55.1 along c, with a harmonic mean of 20.2."]}, "run_times": {"this_property": ["r²SCAN single point with band energies (10 atoms, 243 k-points, bands at 68 k-points): 16 s on 4 vCPUs (AMD EPYC).", "r²SCAN single point with band energies, 4 runs (10 atoms, 243 k-points): from 9 s (bands at 168 k-points) to 27 s (bands at 320 k-points) on 16 vCPUs (AMD EPYC), summing to 64 s.", "BoltzTraP2, band interpolation and Boltzmann transport, 3 runs (10 atoms, 7 bands): from 10 s (68 irreducible k-points) to 14 s (362 irreducible k-points) on 4 vCPUs (AMD EPYC), summing to 37 s.", "Together these used 21 vCPU-minutes."]}}